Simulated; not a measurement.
{"formula": "LaAu2Ga3", "space_group": "P6/mmm", "property": "optical response and colour of a metal", "method": {"name": "r²SCAN", "program": "dft", "known_error": "In our tests on 21 metals, its reflectance near 633 nm missed the measured one by 4 percentage points in the median, but by 19 to 28 in copper, TiN and AuAl₂, and in an earlier test by 38 in VN."}, "notes": ["The spectrum is that of independent particles, without local fields or spin–orbit coupling. The free electrons' damping isn't calculated, but taken as 0.1 eV. The transitions between bands are smeared by 0.1 eV, and their lifetimes, which would smooth peaks and dips, are left out.", "A reflectance is a flat surface's at normal incidence, and the colour is that of its mirror reflection in daylight. They and ε are means over polarisations. The film is free-standing and has that mean ε, and the sunlight is AM1.5G. The sphere is far smaller than the wavelength, and a value for a range is a mean over photon energy.", "r²SCAN puts the filled d bands of Au too high, so any transitions from them begin too low, in a true metal by some tenths of an eV. r²SCAN misplaces the f levels of La, so the transitions from or to them are unreliable.", "The lowest plasmon is taken as the first energy at which ε₁ rises through zero with an ε₂ under 2, or under 5 if that zero is sharp. The strongest peak of energy loss can lie far higher. Over 8 eV ε₁ often grazes zero, so the plasmon can be many eV wide, and another zero could have counted. Its energy hasn't been tested against measurement."], "values": {"unscreened_plasma_energy_of_free_electrons_eV": 6.38, "least_unscreened_plasma_energy_over_polarisations_eV": 6.31, "polarisation_of_plasmon_and_onset": "none, as they are those of the mean ε", "lowest_plasmon_eV": 12.9, "interband_onset_eV": null, "reflectance_percent": {"450 nm": 59, "550 nm": 62, "633 nm": 65, "650 nm": 66}, "permittivity_at_633_nm": {"ε1": -9.2, "ε2": 20}, "interband_ε2": {"0.5 eV": 59, "0.75 eV": 38, "1 eV": 26, "1.25 eV": 24, "1.5 eV": 33, "2 eV": 19, "3 eV": 13, "5 eV": 6.3}, "plasmonic_quality_−ε1/ε2_at_633_nm": 0.46, "colour_CIELAB": {"L*": 83, "a*": 3, "b*": 3, "C*": 4}, "sunlight_absorbed_by_an_opaque_piece_percent": 32, "daylight_through_a_10_nm_film_percent": 23, "width_of_hyperbolic_range_eV": 0.0, "absorption_of_a_small_sphere_in_water_um2_per_um3": {"400 to 700 nm": 15, "700 to 1350 nm": 4.2}, "mean_interband_ε2_from_800_to_2500_nm": 33}, "structure": {"cell": {"a": 5.6, "c": 4.38}, "sites": [["La", "1a", 0, 0, 0], ["Au", "2c", "1/3", "2/3", 0], ["Ga", "3g", 0.5, 0, 0.5]], "relaxed_in": "r²SCAN", "starting_structure": "a calculated one from the Alexandria database"}, "ground_state": {"method": "r²SCAN", "program": "dft", "energy_above_hull_meV_per_atom": 104, "magnetic_order": "none"}, "notes_on_the_results": {"notes": ["The free electrons' plasma energy is 6.38 eV (6.3 across c and 6.5 along c). With the transitions between bands, the lowest plasmon lies at 12.90 eV, where the mean ε₁ rises through zero and ε₂, with the free electrons' part, is 0.84.", "Up to 8 eV, the mean ε₂ of the transitions between bands has a local peak of 34 at 1.5 eV. It is already over 1 at 0.3 eV, the lowest energy that is looked at, so no onset is given. A clear window, in which it stays under 1 just above the plasmon, is looked for only where the plasmon lies under 5 eV.", "At 633 nm, depending on the polarisation, it reflects 68% across c and 59% along c, a contrast of 9 points.", "The absorption of a small sphere of it in water has no strong, clear peak between 0.5 and 5 eV, but rises to 84 μm² per μm³ by 5 eV. The sphere's plasmon needs ε₁ near −3.5 and a small ε₂.", "From 1.25 eV to 1.48 eV, ε₁ is negative for one polarisation and positive for another. But to count as hyperbolic it has to be larger in size than ε₂ in both, and no such range is 0.05 eV wide. Within that stretch it comes nearest at 1.36 eV, where ε is −13 + 30i across c and 7.7 + 30i along c."]}, "run_times": {"this_property": ["r²SCAN single point with independent-particle optics (6 atoms, 640 k-points, 94 bands, k·p interpolation between the k-points): 69 s on 4 vCPUs (Intel Xeon)."]}}